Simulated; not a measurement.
{"formula": "Na2GaBS4", "space_group": "I-4", "property": "Bader charges", "method": {"name": "r²SCAN, with Bader's analysis of the density", "program": "our DFT code", "known_error": "In our tests on over 100 crystals, our DFT code's and VASP's mean charges of an element differed by 0.01 e in the median, and by about 0.3 e at most, in perchlorates, where our DFT code's match a calculation with all the electrons."}, "notes": ["A Bader charge is not an oxidation state: in a salt it's usually smaller, and in an alloy it also counts how the atoms share the space.", "Our own script averages the atoms' charges, and gives any maximum of the density on a bond between two like atoms of a non-metal or metalloid to those atoms.", "The remaining notes are on the crystal's structure and ground state.", "The gap in r²SCAN is typically 20 to 30% too narrow, by our tests."], "structure": {"cell": {"a": 6.139, "c": 8.336}, "sites": [["Na", "2a", 0, 0, 0], ["Na", "2c", 0, 0.5, 0.25], ["Ga", "2b", 0, 0, 0.5], ["B", "2d", 0, 0.5, 0.75], ["S", "8g", 0.1641, 0.2821, 0.6316]], "relaxed_in": "r²SCAN", "starting_structure": "a calculated one from the Alexandria database"}, "values": {"mean_charges_e": {"Na": 0.86, "Ga": 1.29, "B": 1.63, "S": -1.16}, "mean_basin_volumes_Å3": {"Na": 9.8, "Ga": 12.6, "B": 3.9, "S": 30.3}}, "ground_state": {"method": "r²SCAN", "program": "our DFT code", "energy_above_hull_meV_per_atom": 43, "magnetic_order": "none"}, "run_times": {"this_property": ["Our DFT code, r²SCAN single point with Bader charges (8 atoms, 6×6×6 k-mesh): 33 s on 4 vCPUs (Intel Xeon)."]}}